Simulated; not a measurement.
{"formula": "ScF3", "space_group": "Pm-3m", "property": "the elastic constants, and the bulk, shear and Young's moduli", "method": {"name": "small strains, starting from the crystal as relaxed in BEEF-vdW", "program": "VASP 6.6.1", "run_in": "BEEF-vdW", "as_run": ["VASP strained the relaxed crystal, in BEEF-vdW."], "in_general": "The cell is strained slightly along each independent direction, its atoms are relaxed, and the elastic constants are read from the stresses, in the ground state's own method and magnetic order. The moduli are Hill's means for a dense polycrystal at 0 K. They say how a perfect crystal gives at first, and nothing of when it yields or breaks. Our DFT code, VASP or ABINIT gives the forces and stresses, and our own scripts fit the constants to them. Outside our DFT code they also relax the atoms, and they correct VASP's stress for its cutoff."}, "notes": ["VASP strained the relaxed crystal, in BEEF-vdW."], "caution": "Some of these results are doubtful; see the notes after them.", "structure": {"cell": {"a": 4.085}, "sites": [["Sc", "1a", 0, 0, 0], ["F", "3d", 0.5, 0, 0]], "relaxed_in": "BEEF-vdW", "starting_structure": "a measured one from the Crystallography Open Database"}, "values": {"bulk_modulus_in_GPa": 85, "shear_modulus_in_GPa": 40, "Young's_modulus_in_GPa": 103}, "notes_on_the_results": {"notes": ["Elastic constants in GPa (atoms relaxed under strains of about 1%): C₁₁ = 220, C₁₂ = 17.4, C₄₄ = 18.8.", "A polycrystal, by Hill's mean: bulk modulus 84.9 GPa, shear modulus 39.8 GPa, Young's modulus 103 GPa, Poisson's ratio 0.30. The crystal is so anisotropic that the mean is only a rough guide, since Reuss's and Voigt's bounds put the shear modulus between 27.9 and 51.8 GPa."]}, "run_times": {"this_calculation": ["The learned potential PET-OMat, finite-difference Hessian to precondition DFT's relaxation, 2 runs (4 atoms): 1 s each on 4 vCPUs (Intel Xeon).", "VASP, BEEF-vdW relaxation in a fixed cell for the elastic constants, 2 runs (4 atoms, 256 k-points, 1 step): 24 to 27 s each on 16 vCPUs.", "Together these used 14 vCPU-minutes."]}}